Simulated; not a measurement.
{"formula": "Ag4Mg2F9", "space_group": "C2/c", "property": "magnetic ground state among collinear orders", "method": {"name": "r²SCAN", "program": "dft", "known_error": "On oxides and halides that come out as metals without a U in our tests, it told rightly whether a magnet has a net moment or is an antiferromagnet in 25 of 44, and gave moments to 32 of 38 that have no magnetic order. Its competing phases and elements may have used any of our builds. Put on one zero, their energies agreed within 0.13 meV per atom in nine of ten, but about one magnetic run in fifty ended in another state."}, "notes": ["The moments are spins alone, and a site's is that within a sphere whose radius is about 0.4 of its atom's shortest bond.", "A label such as Ag1 counts that element's sites, in the structure's order.", "Without a U, r²SCAN can turn an insulating oxide or halide with moments into a metal.", "r²SCAN can give a metal moments that are too large, or that the real one lacks, and can choose the wrong order."], "caution": "Some of these results are doubtful; see the notes after them.", "values": {"magnetic_order": "ferromagnetic", "kind_of_order_is_decided_in_this_method": false, "net_moment_μB_per_formula_unit": 1.0, "magnetisation_T": 0.056, "site_moments_μB": {"Ag1": 0.15, "Ag2": 0.19, "F2": 0.06, "F5": 0.04}, "spin_polarisation_at_fermi_level_percent": -100, "whole_band_gap_of_the_insulating_spin_eV": 2.45, "list_of_orders": [{"order": "parallel spins", "energy_meV_per_magnetic_atom": 0}, {"order": "spins opposed in none of the Ag2–Ag2 pairs at 2.93 Å, none of the Ag1–Ag2 pairs at 3.10 Å and all of the Ag1–Ag1 pairs at 3.65 Å (0.2 μB on only half of the Ag)", "energy_meV_per_magnetic_atom": 1.5}, {"order": "spins opposed in none of the Ag2–Ag2 pairs at 2.93 Å, all of the Ag1–Ag2 pairs at 3.10 Å and none of the Ag1–Ag1 pairs at 3.65 Å (0.2 μB on only half of the Ag)", "energy_meV_per_magnetic_atom": 2.7}, {"order": "spins opposed in all of the Ag2–Ag2 pairs at 2.93 Å, all of the Ag1–Ag2 pairs at 3.10 Å and none of the Ag1–Ag1 pairs at 3.65 Å (0.2 μB on only half of the Ag)", "energy_meV_per_magnetic_atom": 9.2}]}, "structure": {"cell": {"a": 10.009, "b": 5.7, "c": 14.678, "beta": 96.02}, "sites": [["Ag", "8f", 0.1641, 0.0164, 0.1923], ["Ag", "8f", 0.1761, 0.0302, 0.483], ["Mg", "8f", 0.0048, 0.4889, 0.8484], ["F", "4e", 0, 0.762, 0.25], ["F", "8f", 0.0013, 0.1997, 0.4058], ["F", "8f", 0.1278, 0.3776, 0.2562], ["F", "8f", 0.1399, 0.3296, 0.5997], ["F", "8f", 0.1601, 0.3583, 0.9223]], "relaxed_in": "r²SCAN", "starting_structure": "a calculated one from the Alexandria database"}, "ground_state": {"method": "r²SCAN", "program": "dft", "energy_above_hull_meV_per_atom": 70}, "notes_on_the_results": {"notes": ["By their coarse meshes of k-points, the list's energies can be several meV off.", "The polarisation is averaged over about 0.1 eV, and is negative since it favours the minority spin.", "The magnetic order is undecided, since the lowest states are too close to rank with confidence. One of them has opposed spins and no net moment, and the values are for another.", "This is the lowest state found from 53 collinear starts. The list's distances and energies, per Ag, are from rougher runs with fewer k-points, on the structure relaxed from parallel spins. With the full k-points, and relaxed only where that promised a gain, the best other state lies 1.5 meV per Ag higher. The list leaves out further states, from +3.2 up.", "The ground state's Fermi level lies about 0.2 eV below a gap of about 2.0 eV, with 2 holes between them for every 30 atoms. It is a half-metal, with its gap in the majority spin."]}}